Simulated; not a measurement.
{"formula": "La2Zr2O7", "space_group": "C2/m", "property": "point defect", "of": {"defect": "Al on Zr's site"}, "method": {"name": "HSE06 supercell at one k-point, with the atoms held where r²SCAN left them after a search in PBEsol, and corrected for its size", "program": "VASP 6.6.1, with our DFT code for the band gap and the permittivities, and pydefect 0.10.1 for the correction"}, "notes": ["Charges from +3 to −1 were calculated, in a supercell of 55 atoms whose images lie 9.9 Å apart. There, at one mean-value k-point, away from Γ, VASP relaxed 19 defect structures with PBEsol, and then, with r²SCAN, the best at each charge that the defect held. A relaxation stops, often at its first step in the second functional, once it is predicted to gain under 4 meV more in the first or 8 meV in the second, and that gain is counted. One that runs out of steps may have up to 50 meV left. The size correction (after Kumagai and Oba) uses a static permittivity of 10.1 to 15.3 by axis.", "This Al has no valence electron left to give once the defect's charge is −1, so at +1 the further holes are on the host's atoms. Only the nearest neighbours are listed, so longer bonds may be left out.", "The remaining notes are on the crystal's structure and ground state.", "The gap in r²SCAN is typically 20 to 30% too narrow, by our tests."], "caution": "Some of these results are doubtful; see the notes after them.", "values": {"host_band_gap_eV": 5.64, "stable_charges": [2, 1, -1], "transition_levels": [{"charges": "+2/+1", "above_valence_band_eV": 1.0, "below_conduction_band_eV": 4.64}, {"charges": "+1/-1", "above_valence_band_eV": 1.22, "below_conduction_band_eV": 4.42}]}, "structure": {"cell": {"a": 7.189, "b": 10.04, "c": 5.651, "beta": 100.51}, "sites": [["La", "4g", 0, 0.3072, 0], ["Zr", "4i", 0.2531, 0, 0.4023], ["O", "2c", 0, 0, 0.5], ["O", "4i", 0.4412, 0, 0.7195], ["O", "8j", 0.2327, 0.1642, 0.2057]], "relaxed_in": "r²SCAN", "starting_structure": "a calculated one from the Alexandria database"}, "ground_state": {"method": "r²SCAN", "program": "our DFT code", "energy_above_hull_meV_per_atom": 156, "magnetic_order": "none"}, "notes_on_the_results": {"notes": ["VASP then ran HSE06 on four of the defect's structures and on the perfect cell, with the atoms held. Those are the states that were stable in r²SCAN or might become so, and the hybrid hasn't tested any other charge. The valence-band top is the perfect cell's highest level, moved by r²SCAN's step from its k-point to the true top, and the gap of 5.6 eV is HSE06's by our DFT code.", "As the Fermi level rises through the gap, the defect's charge goes from +2 to +1, then −1. (+2/+1) lies 1.00 eV above the valence-band top and 4.64 eV below the conduction-band bottom. (+1/−1) lies 1.22 eV above the valence-band top and 4.42 eV below the conduction-band bottom. It takes more than one electron at once (negative U), and there the charge 0 lies 0.23 eV higher.", "Counting from the valence-band top, the study from r²SCAN's energies, in the same gap, has (+2/+1) at 0.83 eV; (+1/0) at 1.08 eV; (0/−1) at 1.11 eV.", "At a charge of −1, it has 4 O at 1.80 to 1.86 Å, where Zr had 4 O at 1.98 to 2.04 Å. At a charge of +1, it has 5 O at 1.77 to 2.06 Å, where Zr had 4 O at 1.98 to 2.04 Å, and lies 0.4 Å off the site, and one O atom has moved 1.2 Å off its site, and two O have formed a bond of 1.53 Å. At a charge of +2, with one unpaired electron and 96% of the atoms' spin on two O, it has 4 O at 1.72 to 1.91 Å, where Zr had 4 O at 1.98 to 2.04 Å (of which 1 O is now 2.32 Å away), and lies 0.6 Å off the site, and one O atom has moved 1.4 Å off its site, and two O have formed a bond of 1.37 Å.", "At a charge of +2, HSE06 leaves a force of 1.7 eV/Å, net of any in the perfect cell, on an atom, so that state might gain up to some tenths of an eV by relaxing.", "Much of the conduction-band bottom lies on La, whose 4f levels r²SCAN misplaces, so the defect's levels are less sure than usual.", "In the study in r²SCAN, the last hole at a charge of +2 is bound hardly more deeply, if at all, than one that traps itself in the perfect crystal, which gains 0.74 eV with its self-interaction avoided. So it may belong or pass to the host, and that charge may not be stable. HSE06 often makes so wide a gap too narrow, by a few tenths of an eV or, in the widest, by over 2 eV, so levels may lie further from one edge or both than is given, and one just inside the true gap may be missed.", "The remaining notes are on the crystal's structure and ground state.", "The crystal lies 156 meV per atom above another structure of this formula, a measured one (COD 2002248) in space group Fd-3m."], "on_the_method": {"known_error": "Only two deep acceptors' levels were checked, which were 0.06 and 0.13 eV deeper than measured."}}, "run_times": {"this_property": ["Our DFT code, r²SCAN single point (11 atoms, 48 k-points): 8 s on 4 vCPUs (AMD EPYC).", "Our DFT code, HSE06 single point with band energies (11 atoms, 30 k-points, bands at 3 k-points): 62 s on 16 vCPUs (AMD EPYC).", "Our DFT code, r²SCAN single point with band energies (11 atoms, 80 k-points, bands at 4 k-points): 9 s on 4 vCPUs (AMD EPYC).", "Our DFT code, r²SCAN DFPT Γ-point phonons, permittivity and Born charges with their ground state (11 atoms, 48 k-points, further k-points of its own for the field's response): 24 s on 16 vCPUs (AMD EPYC).", "pydefect, finite-size charge corrections, 23 runs: 2 to 3 s each on 4 vCPUs, summing to 56 s.", "Its runs, timed or not, include those on the perfect crystal, and the semilocal search for the defect's structures."]}}